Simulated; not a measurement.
{"formula": "C20H20Cl2MnN4O2", "space_group": "P-1", "property": "electric field gradients and quadrupole couplings", "method": {"name": "r²SCAN+rVV10", "program": "dft", "known_error": "In our tests on 74 crystals, none a known magnet or with a U, 83 quadrupole couplings lay typically 10% from the measured ones, but small ones can be far off, and in four salts with nearly degenerate d orbitals Fe's Mössbauer splittings were mostly 1.6 to 3 times too large."}, "notes": ["The gradients are for atoms at rest. Vzz is the tensor's principal value of largest size. A coupling is the size of eQVzz/h, for the isotope's tabulated quadrupole moment Q (Stone, IAEA, INDC(NDS)-0833, 2021). A site's number counts its element's sites in the structure's order.", "The gradients are those of the magnetic state, whose order, uneven filling of the orbitals or slight distortion can give a site a gradient or an asymmetry that the structure's symmetry forbids. Where it makes a site's atoms differ, the largest is given. An NQR line leaves out the hyperfine field of that order, which would split it.", "Our tests had no ²H, and no ¹⁴N in a molecule. Where water or a CH₃, NH₃ or NH₄ group turns, a measured coupling is an average, and can be far smaller.", "The remaining notes are on the crystal's structure and ground state.", "Without a U, the gap in r²SCAN+rVV10 of a compound with moments on an open d shell can be several times too narrow.", "r²SCAN+rVV10 can choose the wrong magnetic order, or give one to a crystal that really has none."], "values": {"sites": {"N1": {"Vzz_1e21_V_per_m2": -7.57, "asymmetry": 0.21, "isotope": "14N", "quadrupole_coupling_size_MHz": 3.74, "highest_NQR_line_MHz": 3.0}, "N2": {"Vzz_1e21_V_per_m2": -8.57, "asymmetry": 0.2, "isotope": "14N", "quadrupole_coupling_size_MHz": 4.24, "highest_NQR_line_MHz": 3.39}, "H1": {"Vzz_1e21_V_per_m2": 2.82, "asymmetry": 0.08, "isotope": "2H", "quadrupole_coupling_size_MHz": 0.195, "highest_NQR_line_MHz": 0.15}, "H2": {"Vzz_1e21_V_per_m2": 2.81, "asymmetry": 0.07, "isotope": "2H", "quadrupole_coupling_size_MHz": 0.194, "highest_NQR_line_MHz": 0.149}, "H3": {"Vzz_1e21_V_per_m2": 2.73, "asymmetry": 0.08, "isotope": "2H", "quadrupole_coupling_size_MHz": 0.188, "highest_NQR_line_MHz": 0.145}, "H4": {"Vzz_1e21_V_per_m2": 2.86, "asymmetry": 0.06, "isotope": "2H", "quadrupole_coupling_size_MHz": 0.197, "highest_NQR_line_MHz": 0.151}, "H5": {"Vzz_1e21_V_per_m2": 2.86, "asymmetry": 0.12, "isotope": "2H", "quadrupole_coupling_size_MHz": 0.197, "highest_NQR_line_MHz": 0.154}, "H6": {"Vzz_1e21_V_per_m2": 2.7, "asymmetry": 0.07, "isotope": "2H", "quadrupole_coupling_size_MHz": 0.186, "highest_NQR_line_MHz": 0.143}, "H7": {"Vzz_1e21_V_per_m2": 3.77, "asymmetry": 0.11, "isotope": "2H", "quadrupole_coupling_size_MHz": 0.261, "highest_NQR_line_MHz": 0.203}, "H8": {"Vzz_1e21_V_per_m2": 2.79, "asymmetry": 0.06, "isotope": "2H", "quadrupole_coupling_size_MHz": 0.193, "highest_NQR_line_MHz": 0.148}, "H9": {"Vzz_1e21_V_per_m2": 2.84, "asymmetry": 0.03, "isotope": "2H", "quadrupole_coupling_size_MHz": 0.196, "highest_NQR_line_MHz": 0.149}, "H10": {"Vzz_1e21_V_per_m2": 2.81, "asymmetry": 0.06, "isotope": "2H", "quadrupole_coupling_size_MHz": 0.194, "highest_NQR_line_MHz": 0.148}, "Mn": {"Vzz_1e21_V_per_m2": -4.08, "asymmetry": 0.33, "isotope": "55Mn", "quadrupole_coupling_size_MHz": 32.5, "highest_NQR_line_MHz": 9.56}, "C1": {"Vzz_1e21_V_per_m2": 2.98, "asymmetry": 0.68}, "C2": {"Vzz_1e21_V_per_m2": 2.97, "asymmetry": 0.75}, "C3": {"Vzz_1e21_V_per_m2": 3.03, "asymmetry": 0.12}, "C4": {"Vzz_1e21_V_per_m2": 2.87, "asymmetry": 0.11}, "C5": {"Vzz_1e21_V_per_m2": 3.4, "asymmetry": 0.31}, "C6": {"Vzz_1e21_V_per_m2": 2.33, "asymmetry": 0.72}, "C7": {"Vzz_1e21_V_per_m2": 3.27, "asymmetry": 0.17}, "C8": {"Vzz_1e21_V_per_m2": 3.0, "asymmetry": 0.63}, "C9": {"Vzz_1e21_V_per_m2": 3.84, "asymmetry": 0.1}, "C10": {"Vzz_1e21_V_per_m2": 3.45, "asymmetry": 0.09}, "O": {"Vzz_1e21_V_per_m2": -14.1, "asymmetry": 0.67, "isotope": "17O", "quadrupole_coupling_size_MHz": 8.74, "highest_NQR_line_MHz": 2.44}, "Cl": {"Vzz_1e21_V_per_m2": 5.2, "asymmetry": 0.41, "Vzz_axis": "at 30° to the line to its nearest atom, an H", "isotope": "35Cl", "quadrupole_coupling_size_MHz": 10.3, "highest_NQR_line_MHz": 5.28}}}, "structure": {"cell": {"a": 6.654, "b": 8.466, "c": 8.891, "alpha": 83.54, "beta": 75.66, "gamma": 79.24}, "sites": [["N", "2i", 0.0855, 0.8323, 0.8106], ["N", "2i", 0.2703, 0.5634, 0.3043], ["H", "2i", 0.0706, 0.6352, 0.9675], ["H", "2i", 0.1102, 1.0141, 0.6363], ["H", "2i", 0.1787, 0.4346, 0.7708], ["H", "2i", 0.2098, 0.8316, 0.421], ["H", "2i", 0.2191, 0.752, 0.2051], ["H", "2i", 0.2961, 0.2853, 0.6046], ["H", "2i", 0.3548, 0.8793, 0.1146], ["H", "2i", 0.3344, 0.5195, 0.0738], ["H", "2i", 0.3994, 0.1029, 0.3897], ["H", "2i", 0.421, 0.2212, 0.1167], ["Mn", "1a", 0, 0, 0], ["C", "2i", 0.1057, 0.6734, 0.8445], ["C", "2i", 0.1236, 0.8845, 0.66], ["C", "2i", 0.1636, 0.5616, 0.7328], ["C", "2i", 0.179, 0.7821, 0.5405], ["C", "2i", 0.1996, 0.6153, 0.5755], ["C", "2i", 0.2591, 0.5011, 0.4518], ["C", "2i", 0.3033, 0.335, 0.486], ["C", "2i", 0.3282, 0.4631, 0.1904], ["C", "2i", 0.3622, 0.2323, 0.3659], ["C", "2i", 0.3768, 0.2967, 0.2141], ["O", "2i", 0.2159, 0.8495, 0.1314], ["Cl", "2i", 0.3093, 0.1348, 0.8639]], "relaxed_in": "r²SCAN+rVV10", "starting_structure": "a measured one from the Crystallography Open Database"}, "ground_state": {"method": "r²SCAN+rVV10", "program": "dft", "energy_above_hull_meV_per_atom": 184, "magnetic_order": "antiferromagnetic"}, "notes_on_the_results": {"notes": ["By Löwdin's projections, Cl's p orbital along the axis of Vzz holds 1.85 electrons, and the two across it 1.93 each on average. These counts move charge from anions to cations, so they compare only between sites with like neighbours, and to about 0.03 electron. In our tests an imbalance of under 0.2 electron followed the gradient poorly.", "The remaining notes are on the crystal's structure and ground state.", "Its volume ends 6% smaller than in the measured structure from which it began. The calculation leaves out thermal and zero-point expansion."]}, "run_times": {"this_property": ["r²SCAN+rVV10 single point with electric field gradients (98 atoms, 48 k-points, spin-polarised): 2.4 min on 16 vCPUs (AMD EPYC).", "r²SCAN+rVV10 single point (98 atoms, 48 k-points, spin-polarised): 3.7 min on 16 vCPUs (AMD EPYC).", "Together these used 98 vCPU-minutes."]}}